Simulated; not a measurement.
{"formula": "CrGeOS", "space_group": "Cm", "property": "Bader charges", "method": {"name": "r²SCAN, with Bader's analysis of the density", "program": "our DFT code", "known_error": "In our tests on over 100 crystals, our DFT code's and VASP's mean charges of an element differed by 0.01 e in the median, and by about 0.3 e at most, in perchlorates, where our DFT code's match a calculation with all the electrons."}, "notes": ["A Bader charge is not an oxidation state: in a salt it's usually smaller, and in an alloy it also counts how the atoms share the space.", "Our own script averages the atoms' charges, and gives any maximum of the density on a bond between two like atoms of a non-metal or metalloid to those atoms.", "The remaining notes are on the crystal's structure and ground state.", "r²SCAN can choose the wrong magnetic order, or give one to a crystal that really has none."], "caution": "The crystal's structure or ground state is in some doubt; see the notes after the results.", "structure": {"cell": {"a": 9.133, "b": 3.209, "c": 5.119, "beta": 109.98}, "sites": [["Cr", "2a", 0, 0, 0], ["Ge", "2a", 0.1667, 0, 0.6218], ["O", "2a", 0.8717, -0.5, 0.8319], ["S", "2a", 0.6951, 0, 0.2786]], "relaxed_in": "r²SCAN", "starting_structure": "a calculated one from the Alexandria database"}, "values": {"mean_charges_e": {"Cr": 1.33, "Ge": 0.95, "O": -1.3, "S": -0.98}, "mean_basin_volumes_Å3": {"Cr": 12.4, "Ge": 18.5, "O": 14.4, "S": 25.2}}, "ground_state": {"method": "r²SCAN", "program": "our DFT code", "energy_above_hull_meV_per_atom": 377, "magnetic_order": "antiferromagnetic"}, "notes_on_the_results": {"notes": ["The remaining notes are on the crystal's structure and ground state.", "The crystal's relaxation moved far from the starting structure.", "Without a U, the gap in r²SCAN of a compound with moments on an open d shell can be several times too narrow."]}, "run_times": {"this_property": ["Our DFT code, r²SCAN single point with Bader charges (8 atoms, 1,600 k-points, spin-polarised): 5.6 min on 16 vCPUs (Intel Xeon)."]}}